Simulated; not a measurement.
{"formula": "Ba4Sb3", "space_group": "I-43d", "property": "Mössbauer parameters", "of": {"nucleus": "121Sb"}, "method": {"name": "r²SCAN+rVV10", "program": "dft", "known_error": "In our tests its isomer shifts missed 16 measured ones by 0.5 mm/s on average, and its quadrupole couplings missed 83 measured ones of various elements, three of them Sb's, by 10% in the median."}, "notes": ["The parameters are for atoms at rest. Velocities are for the γ ray of 37.13 keV. The coupling is eQVzz, for the ground level's tabulated quadrupole moment Q of −543 mb (Stone, IAEA, INDC(NDS)-0833, 2021).", "The isomer shift is against InSb, from the density at the nucleus by a straight line that is fitted to the measured shifts of 16 sites. In our tests that line put InSb itself at +0.47 mm/s, and not at zero. How well it ranks similar crystals hasn't been tested.", "Spin–orbit coupling is left out, which can move the gradients at and beside Sb. In our tests it moved some heavy elements' by next to nothing, and Bi's in Bi₂Se₃ by over half."], "caution": "The crystal's structure or ground state is in some doubt; see the notes after the results.", "structure": {"cell": {"a": 10.444}, "sites": [["Ba", "16c", 0.0736, 0.0736, 0.0736], ["Sb", "12a", 0.375, 0, 0.25]], "relaxed_in": "r²SCAN+rVV10", "starting_structure": "a calculated one, made by putting other elements into a structure from the Materials Project or the Crystallography Open Database and relaxing it with the learned potential PET-OMat"}, "values": {"sites": {"Sb": {"isomer_shift_mm_per_s": 0.75, "quadrupole_coupling_mm_per_s": -0.95, "Vzz_1e21_V_per_m2": 2.17, "asymmetry": 0, "Vzz_axis": "along ⟨100⟩"}}}, "ground_state": {"method": "r²SCAN+rVV10", "program": "dft", "energy_above_hull_meV_per_atom": 31, "magnetic_order": "none"}, "notes_on_the_results": {"notes": ["By Löwdin's projections, Sb's valence shell holds 1.55 s and 3.88 p electrons, of which the p orbital along the axis of Vzz holds 1.30 electrons, and the two across it 1.29 each on average. These counts move charge from anions to cations, so they compare only between sites with like neighbours, and to about 0.03 electron. In our tests an imbalance of under 0.2 electron followed the gradient poorly. In a few test crystals an s electron was worth about −19 mm/s of shift, and a p electron +1.", "The remaining notes are on the crystal's structure and ground state.", "Spin–orbit coupling takes the ground state's density of states at the Fermi level from 1.10 to 0.75 per eV per atom. So large a change may come from a sharp peak, and is then unreliable."]}, "run_times": {"this_property": ["r²SCAN+rVV10 single point with electric field gradients, 2 runs (14 atoms): 14 s (6×6×6 k-mesh) and 15 s (7×7×7 k-mesh) on 16 vCPUs (AMD EPYC).", "r²SCAN+rVV10 single point (14 atoms, 6×6×6 k-mesh): 24 s on 16 vCPUs (AMD EPYC).", "Together these used 14 vCPU-minutes."]}}